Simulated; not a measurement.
{"formula": "Pt5Cu2In", "space_group": "Pbam", "property": "electric field gradients and quadrupole couplings", "method": {"name": "r²SCAN", "program": "dft", "known_error": "These runs use's own PAW data, which differ from the ground state's."}, "notes": ["The gradients are for atoms at rest. Vzz is the tensor's principal value of largest size. A coupling is the size of eQVzz/h, for the isotope's tabulated quadrupole moment Q (Stone, IAEA, INDC(NDS)-0833, 2021). A site's number counts its element's sites in the structure's order.", "Spin–orbit coupling is left out, which can move the gradients at and beside Pt and In. In our tests it moved some heavy elements' by next to nothing, and Bi's in Bi₂Se₃ by over half."], "caution": "Some of these results are doubtful; see the notes after them.", "structure": {"cell": {"a": 5.506, "b": 11.004, "c": 3.948}, "sites": [["Pt", "2a", 0, 0, 0], ["Pt", "4g", 0.0064, 0.2513, 0], ["Pt", "4h", 0.2457, 0.6237, 0.5], ["Cu", "4h", 0.234, 0.8691, 0.5], ["In", "2c", 0, 0.5, 0]], "relaxed_in": "r²SCAN", "starting_structure": "a calculated one from the Alexandria database"}, "values": {"sites": {"Pt1": {"Vzz_1e21_V_per_m2": 9.11, "asymmetry": 0.36, "Vzz_axis": "at 26° to its shortest bond (to In)"}, "Pt2": {"Vzz_1e21_V_per_m2": -5.49, "asymmetry": 0.09, "Vzz_axis": "at 87° to its shortest bond (to Cu)"}, "Pt3": {"Vzz_1e21_V_per_m2": 8.62, "asymmetry": 0.27, "Vzz_axis": "at 44° to its shortest bond (to Cu)"}, "Cu": {"Vzz_1e21_V_per_m2": -1.46, "asymmetry": 0.68, "isotope": "63Cu", "quadrupole_coupling_size_MHz": 7.75, "highest_NQR_line_MHz": 4.17}, "In": {"Vzz_1e21_V_per_m2": -8.16, "asymmetry": 0.19, "isotope": "115In", "quadrupole_coupling_size_MHz": 152, "highest_NQR_line_MHz": 25.3}}}, "ground_state": {"method": "r²SCAN", "program": "dft", "energy_above_hull_meV_per_atom": 45, "magnetic_order": "none"}, "notes_on_the_results": {"notes": ["By Löwdin's projections in the DFT code, Pt1's d orbitals hold 9.09 electrons, and dxy + dx²−y² − (dxz + dyz)/2 − dz² is −0.11, with z along the axis of Vzz; Pt2's d orbitals hold 9.07 electrons, and dxy + dx²−y² − (dxz + dyz)/2 − dz² is +0.07, with z along the axis of Vzz; Pt3's d orbitals hold 9.09 electrons, and dxy + dx²−y² − (dxz + dyz)/2 − dz² is −0.08, with z along the axis of Vzz. These counts move charge from anions to cations, so they compare only between sites with like neighbours, and to about 0.03 electron. A positive imbalance makes Vzz more positive, but uneven p orbitals, which aren't counted, often outweigh it.", "The gradient at Pt1, Pt2 and Pt3 is what is left of large parts that cancel.", "At Cu and In, a coarser mesh of k-points may change the gradient by up to a quarter, or by 0.04 × 10²¹ V/m² where it is small.", "We haven't compared a gradient at Pt1, Pt2 and Pt3 with measurement, so the known error doesn't cover it."]}, "run_times": {"this_property": ["r²SCAN single point with electric field gradients (16 atoms, 800 k-points): 2.7 min on 4 vCPUs (Intel Xeon).", "r²SCAN single point with electric field gradients on a coarser k-mesh as a check (16 atoms, 378 k-points): 1.9 min on 4 vCPUs (Intel Xeon).", "r²SCAN single point (16 atoms, 378 k-points): 33 s on 16 vCPUs (Intel Xeon).", "Together these used 27 vCPU-minutes."]}}